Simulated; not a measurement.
{"formula": "MgWO4", "space_group": "P2/c", "property": "relaxed structure and ground state", "method": {"name": "optB86b-vdW", "program": "VASP 6.6.1", "in_general": "The crystal is relaxed with density functional theory in VASP, a plane-wave PAW code, using optB86b-vdW, a nonlocal van der Waals functional, with spin. DFT starts from a learned potential's guess (PET-MAD or PET-OMat) where that lies near the starting structure, and from the starting structure too where the guess goes far. A few collinear magnetic orders are tried wherever a moment survives, and the relaxation keeps the starting symmetry unless such an order lowers it. All this is at 0 K, for perfectly ordered crystals, without zero-point energy, spin–orbit coupling or a Hubbard U. VASP gives the energies, forces and stresses, and our own optimiser moves the atoms and the cell, with the stress corrected for the finite cutoff."}, "values": {"volume_Å3_per_atom": 11.05, "density_g_per_cm3": 6.81, "formation_energy_eV_per_atom": -2.616, "band_gap_eV": 3.32, "least_direct_gap_eV": 3.4, "magnetic_order": "none"}, "structure": {"cell": {"a": 4.7, "b": 5.707, "c": 4.945, "beta": 90.52}, "sites": [["Mg", "2e", 0, 0.1713, 0.25], ["W", "2f", 0.5, 0.6815, 0.25], ["O", "4g", 0.2425, 0.1224, 0.5995], ["O", "4g", 0.2833, 0.393, 0.0642]], "relaxed_in": "optB86b-vdW", "starting_structure": "a measured one from the Crystallography Open Database", "before_relaxation": {"space_group": "P2/c", "cell": {"a": 4.695, "b": 5.683, "c": 4.937, "beta": 90.93}, "sites": [["Mg", "2e", 0, 0.175, 0.25], ["W", "2f", 0.5, 0.6818, 0.25], ["O", "4g", 0.245, 0.123, 0.599], ["O", "4g", 0.28, 0.394, 0.065]]}}, "measured": ["Measured at an unlisted temperature: a = 4.695 Å, b = 5.683 Å, c = 4.937 Å and β = 90.93° (Zeitschrift für Kristallographie 207, 193, 1993; COD 9013903). The relaxed volume is 0.7% larger. In the measured cell, the relaxed fractional coordinates put every atom within 0.03 Å of its measured place."], "notes_on_the_results": {"notes": ["Relaxed MgWO₄: space group P2/c, 12 atoms in the primitive cell, 11.05 Å³ per atom, 6.81 g/cm³", "Neighbours: Mg has 6 O (2 at 2.06, 2 at 2.08 and 2 at 2.16 Å) [MgO₆ octahedron, angles 78 to 104°]. W has 6 O (2 at 1.80, 2 at 1.91 and 2 at 2.14 Å) [WO₆ octahedron, uneven bonds, angles 75 to 103°]. O1 has 1 W at 1.80 Å and 2 Mg at 2.08 and 2.16 Å. O2 has 2 W at 1.91 and 2.14 Å and 1 Mg at 2.06 Å. The shortest Mg–Mg distance is 3.15 Å, W–W 3.23 Å and Mg–W 3.50 Å.", "Formation energy: −2.616 eV per atom, from hcp Mg (space group P6_3/mmc), bcc W (space group Im-3m) and O₂ molecules.", "Magnetism: no moments survive from a start with parallel spins.", "Band gap (optB86b-vdW): 3.32 eV, indirect, from the zone-boundary point k = (0.5, 0, 0) to the zone-boundary point k = (0, 0.5, 0). The least direct gap is 3.40 eV, at the zone-boundary point k = (0, 0.5, 0). Here k is in the reciprocal axes of the conventional cell."]}, "run_times": {"this_calculation": ["VASP, optB86b-vdW single point, 2 runs (12 atoms): 95 s (36 k-points, spin-polarised, light settings) and 9.4 min (144 k-points) on 16 vCPUs (AMD EPYC).", "The learned potential PET-OMat, finite-difference Hessian to precondition DFT's relaxation (12 atoms): 11 s on 4 vCPUs (AMD EPYC).", "VASP, optB86b-vdW relaxation (12 atoms, 36 k-points, 4 steps): 2.8 min on 16 vCPUs (Intel Xeon).", "VASP, optB86b-vdW single point with band energies (12 atoms, 72 k-points, bands at 168 k-points): 3.0 min on 16 vCPUs (AMD EPYC).", "Together these used 4.5 vCPU-hours."]}}